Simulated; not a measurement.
{"formula": "Y2Re3Si5", "space_group": "P4/mnc", "property": "Bader charges", "method": {"name": "r²SCAN, with Bader's analysis of the density", "program": "our DFT code", "known_error": "In our tests on over 100 crystals, our DFT code's and VASP's mean charges of an element differed by 0.01 e in the median, and by about 0.3 e at most, in perchlorates, where our DFT code's match a calculation with all the electrons."}, "notes": ["Sites are numbered by element in the order of the structure's list, and are given only where an element's atoms differ by 0.05 e or more.", "A Bader charge is not an oxidation state: in a salt it's usually smaller, and in an alloy it also counts how the atoms share the space.", "Our own script averages the atoms' charges, and gives any maximum of the density on a bond between two like atoms of a non-metal or metalloid to those atoms.", "Electrons between the atoms, as in an electride, count as an atom's unless the density has a maximum there.", "The values leave out spin–orbit coupling."], "structure": {"cell": {"a": 10.949, "c": 5.518}, "sites": [["Y", "8h", 0.0782, 0.2376, 0], ["Re", "4d", 0, 0.5, 0.25], ["Re", "8h", 0.3525, 0.6245, 0], ["Si", "4e", 0, 0, 0.2485], ["Si", "8g", 0.172, 0.672, 0.25], ["Si", "8h", 0.1858, 0.4738, 0]], "relaxed_in": "r²SCAN", "starting_structure": "a calculated one from the Materials Project"}, "values": {"mean_charges_e": {"Y": 1.69, "Re": -0.85, "Si": -0.16}, "charges_of_unlike_sites_e": {"Re1": -0.78, "Re2": -0.89, "Si1": -0.45, "Si2": -0.13, "Si3": -0.06}, "mean_basin_volumes_Å3": {"Y": 14.5, "Re": 19.8, "Si": 15.4}}, "ground_state": {"method": "r²SCAN", "program": "our DFT code", "energy_above_hull_meV_per_atom": 0, "magnetic_order": "none"}, "run_times": {"this_property": ["Our DFT code, r²SCAN single point with Bader charges (40 atoms, 160 k-points): 97 s on 16 vCPUs (AMD EPYC)."]}}